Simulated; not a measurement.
{"formula": "Rb2UBr5", "space_group": "Pnma", "property": "electric field gradients and quadrupole couplings", "method": {"name": "r²SCAN+U (U = 1 eV on uranium)", "program": "dft", "known_error": "In our tests on 74 crystals, none a known magnet or with a U, 83 quadrupole couplings lay typically 10% from the measured ones, but small ones can be far off, and in four salts with nearly degenerate d orbitals Fe's Mössbauer splittings were mostly 1.6 to 3 times too large."}, "notes": ["The gradients are for atoms at rest. Vzz is the tensor's principal value of largest size. A coupling is the size of eQVzz/h, for the isotope's tabulated quadrupole moment Q (Stone, IAEA, INDC(NDS)-0833, 2021). A site's number counts its element's sites in the structure's order.", "Spin–orbit coupling is left out, which can move the gradients at and beside U. In our tests it moved some heavy elements' by next to nothing, and Bi's in Bi₂Se₃ by over half.", "The gradients are those of the magnetic state, whose order, uneven filling of the orbitals or slight distortion can give a site a gradient or an asymmetry that the structure's symmetry forbids. Where it makes a site's atoms differ, the largest is given. An NQR line leaves out the hyperfine field of that order, which would split it.", "The remaining notes are on the crystal's structure and ground state.", "The ground state's moments on uranium are the spins alone, without the orbital moments that spin–orbit coupling brings. The real moments on uranium, and their order, may be quite different, or they may vanish.", "In our tests on UO₂, CeO₂ and CeF₃, the gap in r²SCAN+U was about 1 to 3 eV too narrow (against the measured gaps in Chen and Kaltsoyannis, J. Phys. Chem. C 126, 11426, 2022; Lukens et al., Chemical Science, 2023; and Itoh et al., Journal of Luminescence, 2009).", "With spin–orbit coupling a gap in r²SCAN+U is usually too narrow, so it needn't be nearer the real one than the gap without.", "r²SCAN+U can choose the wrong magnetic order, or give one to a crystal that really has none."], "caution": "Some of these results are doubtful; see the notes after them.", "values": {"sites": {"Rb": {"Vzz_1e21_V_per_m2": 1.64, "asymmetry": 0.99, "isotope": "87Rb", "quadrupole_coupling_size_MHz": 5.31, "highest_NQR_line_MHz": 3.06}, "U": {"Vzz_1e21_V_per_m2": null}, "Br1": {"Vzz_1e21_V_per_m2": 8.73, "asymmetry": 0.04, "Vzz_axis": "along c (towards a neighbouring U)", "isotope": "79Br", "quadrupole_coupling_size_MHz": 65.2, "highest_NQR_line_MHz": 32.6}, "Br2": {"Vzz_1e21_V_per_m2": 6.6, "asymmetry": 0.04, "Vzz_axis": "towards a neighbouring U", "isotope": "79Br", "quadrupole_coupling_size_MHz": 49.2, "highest_NQR_line_MHz": 24.6}, "Br3": {"Vzz_1e21_V_per_m2": 7.33, "asymmetry": 0.84, "Vzz_axis": "towards a neighbouring U", "isotope": "79Br", "quadrupole_coupling_size_MHz": 54.7, "highest_NQR_line_MHz": 30.4}, "Br4": {"Vzz_1e21_V_per_m2": -7.74, "asymmetry": 0.94, "Vzz_axis": "at 81° to its shortest bond (to U)", "isotope": "79Br", "quadrupole_coupling_size_MHz": 57.8, "highest_NQR_line_MHz": 32.9}}}, "structure": {"cell": {"a": 13.825, "b": 9.432, "c": 8.673}, "sites": [["Rb", "8d", 0.1711, 0.0069, 0.0607], ["U", "4c", 0.0047, 0.25, 0.5742], ["Br", "4c", 0.0081, 0.25, 0.9196], ["Br", "4c", 0.1818, 0.25, 0.3823], ["Br", "4c", 0.2968, 0.25, 0.8424], ["Br", "8d", 0.0743, 0.5446, 0.6663]], "relaxed_in": "r²SCAN+U (U = 1 eV on uranium)", "starting_structure": "a calculated one from the Materials Project"}, "ground_state": {"method": "r²SCAN+U", "program": "dft", "energy_above_hull_meV_per_atom": 0, "magnetic_order": "ferromagnetic", "kind_of_order_is_decided_in_this_method": false}, "notes_on_the_results": {"notes": ["In 10²¹ V/m², Vzz comes out as −11.9 (asymmetry 0.15) at U. That isn't given as a value, since the f shell may be partly filled, and this calculation can't be relied on for which of its orbitals are filled.", "By Löwdin's projections, Br1's p orbital along the axis of Vzz holds 1.79 electrons, and the two across it 1.90 each on average; Br3's p orbital along the axis of Vzz holds 1.79 electrons, and the two across it 1.90 each on average; Br4's p orbital along the axis of Vzz holds 1.88 electrons, and the two across it 1.78 each on average. These counts move charge from anions to cations, so they compare only between sites with like neighbours, and to about 0.03 electron. In our tests an imbalance of under 0.2 electron followed the gradient poorly.", "Where the asymmetry is near 1, Vzz's sign and axis say little.", "The remaining notes are on the crystal's structure and ground state.", "The magnetic order is undecided, since the lowest states are too close to rank with confidence.", "The electrons with a U may settle in several states, and this is the lowest that a search found in this cell.", "The ground state's band edges weren't searched for again with spin–orbit coupling, so its gap with that may be too wide."]}, "run_times": {"this_property": ["r²SCAN+U single point with electric field gradients (32 atoms, 48 k-points, spin-polarised): 2.9 min on 16 vCPUs (Intel Xeon).", "r²SCAN+U single point (32 atoms, 48 k-points, spin-polarised): 3.3 min on 16 vCPUs (Intel Xeon).", "Together these used 98 vCPU-minutes."]}}